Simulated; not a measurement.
{"fragment": "SiH4", "formula": "SiH4", "face": "C49-TiSi₂(021)", "about": "Part of a network of reactions for the thermal atomic layer deposition of TiSi2 on itself. The slab was cut from the crystal at rev-vdW-DF2's lattice (a = 3.537, b = 13.585, c = 3.572 Å), and is 8.6 Å thick, with its lowest 56% of atoms held and Si outermost. In rev-vdW-DF2 it had the lowest surface energy, by only 0.1%, of 34 endings of 9 low-index faces that aren't polar, each in its smallest cell, at chemical potentials midway between those of the film's equilibria with its two neighbouring solids. In rev-vdW-DF2's tests of this slab with Cl, CO and an adatom, a finer k-mesh than the energies' moved an energy of adsorption by up to 0.010 eV (0.7%), a wider cell (where the site was the same) by 0.01 eV (0.8%), and more held layers by 0.04 eV (3.3%), where the percentages are of those energies' mean size. By rev-vdW-DF2's static energies this ending would take up more Si even at the film's Si-poor limit, so a lone fragment here binds to a face that would probably be partly covered. The solid TiSi2 of a cycle's reactions is the usual form, against which this one's static energy is -0.015 eV an atom in rev-vdW-DF2. The film is taken to be this form of the crystal, though it may grow in another, or be amorphous.", "method": "Plane-wave PAW DFT. rev-vdW-DF2 made the structures and vibrations, from starts that learned potentials proposed, and r²SCAN+rVV10, optB88-vdW and RPBE are single points on those structures. optB88-vdW is close kin to rev-vdW-DF2, so their agreement shows little, and RPBE has no dispersion, so it binds large fragments too weakly. A star marks what is adsorbed. Each fragment is alone in its cell on a clean face, where a film that grows is crowded and rough. Energies are electronic, with no zero-point energy unless they say so. The slab is Ti30Si60, with its lowest 50 atoms held, in a cell of 1.36 nm² by 27.5 Å, with a dipole correction. Its k-mesh is 2×2 shifted for structures and 3×3 for energies, which are extrapolated from a Gaussian smearing of 0.2 eV. Each energy had a search for lower electronic states. rev-vdW-DF2's also tested for a magnet, and the other methods have spin only where it found one. Free molecules and solids were relaxed in rev-vdW-DF2 too, in cells and meshes of their own, and each method has one cutoff for them and the slab. Atoms count as bonded within 1.22 times the sum of their covalent radii plus 0.1 Å, and hollows of different stacking aren't told apart. Wavenumbers are with the slab held still, so by the reduced mass the stretch of a bond to one of its atoms is too low, by up to about half where that atom is much the lighter.", "search": "The learned potential PET-MAD relaxed 32 starts, which were made by bringing the free molecule down onto the face, so a form that lies behind a barrier isn't among them. It then tried 16 changes to the lowest. Another learned potential relaxed 96 more starts. DFT relaxed 5 of the proposed structures.", "known_errors": ["Against 9 binding energies of H, O and small molecules on Ru, Rh and Ir, derived from measurements, the mean absolute error was 0.33 eV (29% of the mean size) in rev-vdW-DF2, 0.49 (43%) in r²SCAN+rVV10, 0.33 (29%) in optB88-vdW and 0.29 (25%) in RPBE. In rev-vdW-DF2, all of them were too strong. RPBE's error is mostly that of NH₃ and two alkanes, which it binds too weakly or not at all. In rev-vdW-DF2, 7 differences between them of over 0.2 eV (0.61 on average) were 25% off, and 100% had the right sign. So rev-vdW-DF2 missed our pass mark (0.2 eV and 25%, with differences under 50% off and 85% right in sign). Trends between faces are barely tested. No measured case had a halogen, a precursor or a large ligand, or was on Mo or a compound.", "A random 75 early fragments were searched again, about three times as hard and from another seed. In rev-vdW-DF2 that found a state over 0.1 eV lower (3% of a mean formation energy) in 6 of them, by at most 0.8 eV. The larger ones among them had had about 50 to 65 starts on PET-MAD, where later ones have 112."], "adsorption_energy_eV": {"reaction": "SiH4(g) → SiH4*", "rev-vdW-DF2": -0.22, "r²SCAN+rVV10": -0.21, "optB88-vdW": -0.21, "RPBE": 0.32, "range": "0.54 eV, 225% of their mean size (0.01 eV without RPBE)", "signs": "differ, but only by RPBE's"}, "desorption": {"about": "Whole, by detailed balance with an ideal gas, assuming that every collision sticks with no barrier, on 15 sites a nm². It may react sooner. The adsorbate's atoms vibrate harmonically on a rigid slab, with imaginary modes and those under 50 cm⁻¹ raised to that, which understates the entropy of what is loosely bound.", "°C": [200, 300, 400], "rev-vdW-DF2_zero_point_change_on_adsorbing_eV": 0.04, "free_energy_of_adsorption_at_10_Pa_eV": {"rev-vdW-DF2": [0.85, 1.06, 1.26], "r²SCAN+rVV10": [0.85, 1.06, 1.27], "optB88-vdW": [0.85, 1.06, 1.27]}, "log10_rate_constant_per_s": {"rev-vdW-DF2": [13.2, 13.4, 13.5], "r²SCAN+rVV10": [13.2, 13.4, 13.6], "optB88-vdW": [13.2, 13.5, 13.6], "range": [0.0, 0.1, 0.1]}, "unbound_at_this_structure_or_too_weakly_bound_for_a_rate_in": ["RPBE"]}, "in_rev-vdW-DF2": {"bonded": "H to 1 Ti", "bonds_to_the_slab_Å": {"H4–Ti(s)": [1.94]}, "own_bonds_Å": {"Si1–H2": 1.5, "Si1–H3": 1.49, "Si1–H4": 1.54, "Si1–H5": 1.48}, "bader_charge_e": -0.07, "bader_charges_e": {"Si1": 2.56, "H2": -0.64, "H3": -0.65, "H4": -0.69, "H5": -0.65}, "work_function_eV": {"clean": 4.95, "with_it": 4.74}, "d_band_centre_of_the_bonded_atoms_when_clean_eV": 1.01, "largest_move_of_a_slab_atom_Å": 0.15, "wavenumbers_cm-1": "55 80 104 221 312 458 700 800 874 909 995 1924 2114 2171 2192", "poses_and_their_eV_above_it_on_the_structures_mesh": [["H to 1 Ti", 0.0], ["no bond to the slab", 0.04]], "structure_Å": "Si1 0.00 0.00 2.15; H2 0.62 0.94 3.14; H3 0.19 -1.41 2.59; H4 0.98 0.23 0.99; H5 -1.42 0.36 1.95; Ti(s) 0.72 0.37 -0.93"}, "run_times": ["a search for a fragment's poses with the learned potential PET-MAD (95 atoms): 227 s on 16 vCPUs (Intel Xeon).", "relaxations with a learned potential, and not DFT (95 atoms): 6 s on one shared H100.", "rev-vdW-DF2 relaxation of a slab, 6 runs (90 to 95 atoms): 52 to 288 s each on 16 vCPUs (AMD EPYC, Intel Xeon).", "rev-vdW-DF2 single point on a slab, with a search for lower electronic states, 3 runs (90 to 95 atoms): 22 to 345 s each on 16 vCPUs (AMD EPYC).", "r²SCAN+rVV10 single point on a slab, with a search for lower electronic states, 2 runs (90 to 95 atoms): 124 to 312 s each on 16 vCPUs (AMD EPYC, Intel Xeon).", "optB88-vdW single point on a slab, with a search for lower electronic states, 2 runs (90 to 95 atoms): 49 to 68 s each on 16 vCPUs (AMD EPYC, Intel Xeon).", "RPBE single point on a slab, with a search for lower electronic states, 2 runs (90 to 95 atoms): 38 to 46 s each on 16 vCPUs (AMD EPYC).", "rev-vdW-DF2 force constants of an adsorbate by finite differences in the DFT code (95 atoms): 397 s on 16 vCPUs (AMD EPYC)."]}